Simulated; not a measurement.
{"formula": "SmNiGe", "space_group": "Pnma", "property": "optical response and colour of a metal", "method": {"name": "r²SCAN", "program": "our DFT code", "known_error": "In our tests on 21 metals, its reflectance near 633 nm missed the measured one by 4 percentage points in the median, but by 19 to 28 in copper, TiN and AuAl₂, and in an earlier test by 38 in VN."}, "notes": ["The spectrum is that of independent particles, without local fields or spin–orbit coupling. The free electrons' damping isn't calculated, but taken as 0.1 eV. The transitions between bands are smeared by 0.1 eV, and their lifetimes, which would smooth peaks and dips, are left out.", "A reflectance is a flat surface's at normal incidence, and the colour is that of its mirror reflection in daylight. They and ε are means over polarisations. The film is free-standing and has that mean ε, and the sunlight is AM1.5G. The sphere is far smaller than the wavelength, and a value for a range is a mean over photon energy.", "The 4f electrons of Sm are held in the core, so every transition from or to them is missing.", "The lowest plasmon is taken as the first energy at which ε₁ rises through zero with an ε₂ under 2, or under 5 if that zero is sharp. The strongest peak of energy loss can lie far higher. Over 8 eV ε₁ often grazes zero, so the plasmon can be many eV wide, and another zero could have counted. Its energy hasn't been tested against measurement.", "The remaining notes are on the crystal's structure and ground state.", "A real form can lie above another if it is made at high pressure or temperature. DFT can also misrank two forms, as r²SCAN puts rutile above anatase, and hcp Co above bcc.", "Sm is calculated as trivalent, with its 4f electrons held in the core, so their moment and levels are left out. Its PAW file is pslibrary's, regenerated with an added f projector that was set by agreement with VASP."], "caution": "The crystal's structure or ground state is in some doubt; see the notes after the results.", "values": {"unscreened_plasma_energy_of_free_electrons_eV": 3.22, "least_unscreened_plasma_energy_over_polarisations_eV": 2.89, "polarisation_of_plasmon_and_onset": "along b", "lowest_plasmon_eV": 15.33, "interband_onset_eV": null, "reflectance_percent": {"450 nm": 42, "550 nm": 42, "633 nm": 43, "650 nm": 44}, "permittivity_at_633_nm": {"ε1": 4.2, "ε2": 14}, "interband_ε2": {"0.5 eV": 33, "0.75 eV": 20, "1 eV": 17, "1.25 eV": 22, "1.5 eV": 17, "2 eV": 14, "3 eV": 13, "5 eV": 9.9}, "colour_CIELAB": {"L*": 71, "a*": 2, "b*": 1, "C*": 2}, "sunlight_absorbed_by_an_opaque_piece_percent": 51, "daylight_through_a_10_nm_film_percent": 33, "width_of_hyperbolic_range_eV": 0.0, "absorption_of_a_small_sphere_in_water_um2_per_um3": {"400 to 700 nm": 14, "700 to 1350 nm": 7.0}, "mean_interband_ε2_from_800_to_2500_nm": 21}, "structure": {"cell": {"a": 7.123, "b": 4.274, "c": 7.268}, "sites": [["Sm", "4c", 0.0109, 0.25, 0.2055], ["Ni", "4c", 0.3103, 0.25, 0.9187], ["Ge", "4c", 0.1949, 0.25, 0.589]], "relaxed_in": "r²SCAN", "starting_structure": "a calculated one from the Materials Project"}, "ground_state": {"method": "r²SCAN", "program": "our DFT code", "energy_above_hull_meV_per_atom": 13, "magnetic_order_without_4f_moments": "none"}, "notes_on_the_results": {"notes": ["The free electrons' plasma energy is 3.22 eV (2.9 along a, 3.8 along b and 2.9 along c). The plasmon is given for light polarised along b, where the crystal conducts best. That polarisation's ε₁ first rises through zero at 1.38 eV, but with an ε₂ of 15 that is too damped to count as a plasmon. The lowest zero that is sharp, or has little loss, is the plasmon at 15.33 eV.", "For light polarised along b, the ε₂ of the transitions between bands is already over 1 at 0.3 eV, the lowest energy that is looked at, so no onset is given. A clear window, in which it stays under 1 just above the plasmon, is looked for only where the plasmon lies under 5 eV.", "At 633 nm, by axis, ε is 0.93 + 15i along a, 5.7 + 10i along b and 6.0 + 17i along c. Depending on the polarisation, it reflects 48% along a, 36% along b and 46% along c, a contrast of 11 points by the unrounded values.", "The absorption of a small sphere of it in water has no strong, clear peak between 0.5 and 5 eV, but rises to 49 μm² per μm³ by 5 eV. The sphere's plasmon needs ε₁ near −3.5 and a small ε₂.", "From 4.34 eV to 5.44 eV, ε₁ is negative for one polarisation and positive for another, and that is the widest of several such stretches. But to count as hyperbolic it has to be larger in size than ε₂ in both, and no such range is 0.05 eV wide. Within that stretch it comes nearest at 4.76 eV, where ε is −1.2 + 9.3i along a, 1.7 + 11i along b and 0.25 + 10i along c.", "The remaining notes are on the crystal's structure and ground state.", "The crystal lies 13 meV per atom above another structure of this formula, one from our own calculations in space group I4_1md."]}, "run_times": {"this_property": ["Our DFT code, r²SCAN single point with independent-particle optics (12 atoms, 270 k-points, 135-point k-mesh for the optics, 193 bands, k·p interpolation between the k-points): 2.9 min on 4 vCPUs (Intel Xeon)."]}}